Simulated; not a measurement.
{"property": "migration barrier of a dopant or an impurity", "host": "AlAs", "host_structure": "zinc-blende", "guest": "Mo", "defect": "interstitial Mo", "charge": 0, "unpaired_electrons": 0, "choice_of_charge": "A rough first look in r²SCAN tried the charges +4, +3, +2, +1 and 0, and set aside +4, for which it had no lowest form that held its carriers. This one was taken as the lowest of the rest over part of the gap. It needn't be the stable one at a given Fermi level.", "definition": "The highest point of the lowest path that was found on which the guest can travel without end in at least one direction, counted from the defect's lowest form (a form is a relaxed local minimum), at a fixed charge and spin. As for diffusion in equilibrium, the path needn't pass through that form, though a guest that starts there has to get out of it first. The guest may take a host atom's site while that atom stays beside it (within 3.3 Å for the lowest form, unless the path has a lower one, and about 4.7 Å on the way, or 0.3 Å more in the larger cell). It leaves out the energy to form the defect, and any trapping at others.", "method": "Plane-wave PAW DFT in our DFT code, on the host's r²SCAN lattice, with the supercell fixed and all atoms free. Forms were relaxed from many starts and joined by climbing-image elastic bands, in r²SCAN at 420 eV, in 64 sites with 2×2×2 k-points. The search then went on from its low forms and hops in 216 sites with one mean-value k-point. In all it took 171 relaxations and 96 bands in r²SCAN. r²SCAN's barrier is from single points on the deciding structures, at 520 eV with 2×2×2 k-points. HSE06's adds to each of those the change from r²SCAN to HSE06 in the 64-site cell, where both relaxed the forms and the bands. HSE06 had no search of its own. The barrier has no spin polarisation. Single points at 420 eV, with the searches' k-points, then tested the lowest form and the highest saddle against r²SCAN's triplet and, if that lay under 2.5 eV above, against a start with opposite spins. Warnings about magnetism can come from those. There is no zero-point, thermal, spin–orbit or added dispersion term.", "known_errors": "Against measured barriers of interstitials, r²SCAN missed 13 in covalent semiconductors, mostly silicon, by 0.11 eV on average (at worst 0.75 too low); 5 of H, Li and He in TiO₂, SnO₂ and In₂O₃ by 0.42 eV on average (at worst 1.15 too low); and 10 loosely measured ones, most in nitrides, by 0.43 eV on average (at worst 1.15 too low). HSE06 did about as well. None was of a halogen or in HfO₂, ZrO₂ or Al₂O₃, and a measured barrier can include trapping or be along a harder direction. The search can miss a lower form or path. A second one, with other random starts and twice the effort, moved 3 of 97 barriers by over 0.1 eV. VASP, on the same structures, came within 0.02 eV of 18 r²SCAN barriers of closed-shell defects in hosts with a gap, on average, and 0.11 at worst.", "doubts": ["Some of these results are doubtful; see the notes after them."], "migration_barrier_eV": {"r2SCAN": 3.23, "HSE06": 3.24}, "r2SCAN_barrier_is_for_travel": "in all three dimensions", "directions": {"about": "These are r²SCAN's as relaxed, and those by extent count from form A. Directions and planes are in the conventional cell, and stand for their equivalents, which together may span more dimensions than one path does. All but the lowest had a lighter search, and so are upper bounds.", "r2SCAN_barriers_by_extent_of_travel_eV": {"in all three dimensions": 3.22}}, "path": {"about": "Structures and energies here are r²SCAN's as relaxed, before the final single points, and energies count from form A. A letter stands for all of a form's copies by symmetry, and a hop may be taken either way. Up to five of the lowest forms are listed, with those on the path. Other atoms than those named may lie well off their sites.", "forms": {"A": {"r2SCAN_energy_eV": 0.0, "is": "Mo between the sites. Nearest to the guest are 4 Al at 2.55 Å and 6 As at 2.84 Å."}, "B": {"r2SCAN_energy_eV": 1.82, "is": "Mo between the sites. Nearest to the guest are 1 As at 2.23 Å and 3 Al at 2.53 to 2.54 Å."}, "C": {"r2SCAN_energy_eV": 2.46, "is": "Mo on a site of Al, with a displaced Al atom 2.4 Å from it. Nearest to the guest are 1 Al at 2.41 Å and 4 As at 2.50 to 2.54 Å."}}, "hops": [{"hop": 1, "between": ["B", "A"], "largest_moves": "Mo by 2.3 Å", "r2SCAN_energies_along_it_eV": [1.81, 2.04, 2.81, 3.22, 2.42, 0.46, 0.0], "is_the_highest": true, "its_moments_or_occupations_change_on_the_way": true}], "a_sequence_of_hops_that_repeats": [1, 1], "at_the_highest_saddle": "Nearest to the guest are 1 As at 2.32 Å, 2 Al at 2.45 to 2.53 Å, 2 As at 2.68 to 2.71 Å and 1 Al at 2.76 Å."}, "other_spins_with_energies_over_this_lowest_form": [{"unpaired_electrons": 4, "lowest_form_eV": {"r2SCAN": 1.44, "HSE06": 1.45}, "top_of_its_path_eV": {"r2SCAN": 2.25, "HSE06": 2.22}}, {"unpaired_electrons": 2, "lowest_form_eV": {"r2SCAN_in_the_smaller_cell": 1.15}, "top_of_its_path_eV": {"r2SCAN_in_the_smaller_cell": 2.72}}], "r2SCAN_as_relaxed_by_sites_in_the_supercell_eV": {"64": 3.24, "216": 3.22, "64, for the larger cell's form and saddle": 3.24}, "structures": {"about": "The cells are the host's r²SCAN ones. The atoms are those within 4.5 Å of the guest, in Å from it, as r²SCAN relaxed them. The saddle needn't lie beside the lowest form.", "space_group": "F-43m (216)", "conventional_cell_ang": [[5.678, 0.0, 0.0], [0.0, 5.678, 0.0], [0.0, 0.0, 5.678]], "supercell_ang": [[0.0, 0.0, 17.034], [17.034, 0.0, 0.0], [0.0, 17.034, 0.0]], "lowest_form": ["Mo 0.00 0.00 0.00", "Al 1.47 1.47 -1.47", "Al 1.47 -1.47 1.47", "Al -1.48 1.47 1.47", "Al -1.48 -1.47 -1.47", "As 2.84 0.00 0.00", "As 0.00 -2.84 0.00", "As 0.00 0.00 2.84", "As 0.00 0.00 -2.84", "As 0.00 2.84 0.00", "As -2.84 0.00 0.00"], "highest_saddle": ["Mo 0.00 0.00 0.00", "As -0.65 -2.19 0.38", "Al 1.34 -0.47 2.00", "Al -2.28 -0.33 -1.06", "As 2.46 1.01 0.32", "As -0.59 0.94 -2.47", "Al 0.83 2.43 -1.00", "Al -1.84 2.13 1.36", "As -0.52 0.83 2.98", "Al 0.86 -3.41 -1.12", "As 2.25 -1.89 -2.49", "As -3.73 1.01 0.30", "Al 3.75 -0.49 -1.12", "As -0.58 3.93 0.29", "Al 0.84 -0.47 -3.92", "Al -2.11 -3.47 1.83"]}, "notes_on_the_results": {"doubts": ["At the highest saddle the closed shell isn't the lowest electronic state. With opposite spins free to part, and no net moment, a single point is lower in r²SCAN by 0.14 eV; in HSE06, on r²SCAN's structure in the smaller cell, by 0.10 eV; in HSE06, at its own highest saddle in the smaller cell, by 0.09 eV. In r²SCAN a state with two unpaired electrons is 0.18 eV lower than the closed shell. The barrier as calculated is the closed shell's, and so may be too high.", "If the spin changes on the way, to 4 unpaired electrons, the barrier in r²SCAN could be as low as 2.25 eV. The crossing between the spins wasn't calculated.", "If the spin changes on the way, to 4 unpaired electrons, the barrier in HSE06 could be as low as 2.22 eV. The crossing between the spins wasn't calculated.", "If the spin changes on the way, to 2 unpaired electrons, the barrier in r²SCAN in the smaller cell could be as low as 2.72 eV. The crossing between the spins wasn't calculated."]}, "warnings_in_any_run_including_those_set_aside": {"cutoff_below_recommended": "The cutoff of 420 eV is below the recommended 500 eV.", "changed_orbitals": "An atom's p, d or f electrons moved to other orbitals or atoms between two SCF runs.", "neb_electronic_states": "The barrier may be based on energies from two different electronic states.", "neb_end_point": "The first end point is at least 0.037 eV higher than another geometry on the same side of the energy maximum, so the barrier from this end point is underestimated.", "lost_moment": "An atom or the cell lost its initial magnetic moment."}, "run_times": ["a first look at one charge, with several r²SCAN relaxations side by side, in our DFT code (65 atoms): 1,448 s on 16 vCPUs (AMD EPYC).", "a stretch of the search, which is many r²SCAN relaxations and elastic bands, in our DFT code, 16 runs (65 to 217 atoms): 2,042 to 7,731 s each on 16 vCPUs (AMD EPYC).", "r²SCAN single point, in our DFT code, 12 runs (65 atoms): 24 to 124 s each on 16 vCPUs (AMD EPYC).", "r²SCAN single point, at the higher cutoff and on the finer mesh, in our DFT code, 5 runs (217 atoms): 411 to 820 s each on 16 vCPUs (AMD EPYC).", "relaxations in r²SCAN and then in HSE06, in our DFT code, 3 runs (65 atoms): 222 to 935 s each on 16 vCPUs (AMD EPYC).", "elastic bands in r²SCAN and then in HSE06, with their ends' relaxations, in our DFT code (65 atoms): 2,198 s on 16 vCPUs (AMD EPYC).", "HSE06 single point, in our DFT code, 2 runs (65 atoms): 173 to 355 s each on 16 vCPUs (AMD EPYC).", "r²SCAN single points that test a closed shell against spin-polarised states, in our DFT code (217 atoms): 1,222 s on 16 vCPUs (AMD EPYC).", "r²SCAN and HSE06 single points that test a closed shell against spin-polarised states, in our DFT code, 2 runs (65 atoms): 1,604 to 1,623 s each on 16 vCPUs (AMD EPYC).", "a stretch of the search, which is many r²SCAN relaxations and elastic bands, in our DFT code, 3 runs (217 atoms): 1,248 to 6,817 s each on 32 vCPUs (AMD EPYC).", "r²SCAN single point, at the higher cutoff and on the finer mesh, in our DFT code (217 atoms): 450 s on 32 vCPUs (AMD EPYC).", "elastic bands in r²SCAN and then in HSE06, with their ends' relaxations, in our DFT code (65 atoms): 1,433 s on 32 vCPUs (AMD EPYC)."]}